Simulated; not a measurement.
{"formula": "YbHgF4", "space_group": "P4/mmm", "property": "magnetic ground state among collinear orders", "method": {"name": "r²SCAN", "program": "dft", "known_error": "On compounds of Ce, Yb and the actinides in our tests, it told rightly whether a magnet has a net moment or is an antiferromagnet in 29 of 41, and gave moments to 30 of 43 that have no magnetic order. Its competing phases and elements may have used any of our builds. Put on one zero, their energies agreed within 0.13 meV per atom in nine of ten, but about one magnetic run in fifty ended in another state."}, "notes": ["The moments are spins alone, and a site's is that within a sphere whose radius is about 0.4 of its atom's shortest bond.", "The values with spin–orbit coupling rest on a further run, with no atom moved and the spins started along c. All the others leave it out.", "r²SCAN binds trivalent Yb too weakly, by about 0.6 eV for each Yb atom beyond its usual error, and divalent YbCl₂ by 0.4, in our tests against measurement. It also puts Yb's filled 4f levels too high, which narrows the gap of a compound of divalent Yb or closes it.", "r²SCAN can give a metal moments that are too large, or that the real one lacks, and can choose the wrong order."], "caution": "Some of these results are doubtful; see the notes after them.", "values": {"magnetic_order": "ferromagnetic", "kind_of_order_is_decided_in_this_method": false, "net_moment_μB_per_formula_unit": 0.7, "magnetisation_T": 0.093, "site_moments_μB": {"Yb": 0.69}, "spin_polarisation_at_fermi_level_percent": -80, "with_spin_orbit": {"sizes_of_spin_moments_μB": {"Yb": 0.61}, "net_spin_moment_μB_per_formula_unit": 0.63}, "without_it_on_the_same_k_points": {"sizes_of_spin_moments_μB": {"Yb": 0.69}, "net_spin_moment_μB_per_formula_unit": 0.73}, "list_of_orders": [{"order": "parallel spins", "energy_meV_per_magnetic_atom": 0}, {"order": "spins opposed in none of the Yb–Yb pairs at 3.82 Å and all at 6.01 Å", "energy_meV_per_magnetic_atom": 0.3}, {"order": "spins opposed in half of the Yb–Yb pairs at 3.82 Å and none at 6.01 Å", "energy_meV_per_magnetic_atom": 1.6}, {"order": "spins opposed in half of the Yb–Yb pairs at 3.82 Å and all at 6.01 Å", "energy_meV_per_magnetic_atom": 1.7}, {"order": "spins opposed in all of the Yb–Yb pairs at 3.82 Å and none at 6.01 Å", "energy_meV_per_magnetic_atom": 2.5}]}, "structure": {"cell": {"a": 3.826, "c": 6.004}, "sites": [["Yb", "1a", 0, 0, 0], ["Hg", "1d", 0.5, 0.5, 0.5], ["F", "4i", 0, 0.5, 0.2122]], "relaxed_in": "r²SCAN", "starting_structure": "a calculated one from the Open Quantum Materials Database"}, "ground_state": {"method": "r²SCAN", "program": "dft", "energy_above_hull_meV_per_atom": 185}, "notes_on_the_results": {"notes": ["By their coarse meshes of k-points, the list's energies can be several meV off.", "The polarisation is averaged over about 0.1 eV, and is negative since it favours the minority spin.", "The magnetic order is undecided, since the lowest states are too close to rank with confidence. One of them has opposed spins and no net moment, and the values are for another.", "This is the lowest state found from 15 collinear starts. The list's distances and energies, per Yb, are from rougher runs with fewer k-points, on the structure relaxed from parallel spins. With the full k-points, and relaxed only where that promised a gain, the best other state lies 0.2 meV per Yb higher. The list leaves out further states, from +3.1 up.", "With an open 4f shell on Yb, the crystal may really have a gap: in our tests r²SCAN left none in NaYbS₂, to which HSE06 gave 2.2 eV."]}}